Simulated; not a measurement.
{"formula": "Ra2FeTaO6", "space_group": "Fm-3m", "property": "refractive index and optical absorption", "method": {"name": "r²SCAN+U by independent particles, moved to HSE06's gap, without excitons, local fields, phonons or spin–orbit coupling", "program": "dft", "known_error": "We have no test on magnets, and in our tests on 54 other crystals with direct gaps over 1.2 eV, it missed the refractive index measured below the gap by 3% on average."}, "notes": ["In a magnet one shift for all transitions is crude, and those within an ion's own shell, which colour many such crystals, are missing. Its magnetic order, with its orbitals, has less symmetry than the given structure, and so adds to any difference between polarisations. Domains, or warmth, would average that part out.", "Spin–orbit coupling, which is left out, narrows the band gap by an estimated 0.12 eV, and may move the onsets by as much.", "The onsets share the error of HSE06's gap. In our tests on 44 magnetic insulators of 3d metals, HSE06 missed the measured gap, mostly an edge of absorption, by 0.7 eV on average, and was usually too wide.", "The remaining notes are on the crystal's structure and ground state.", "Nearly all the compounds of Ra from which the hull is built are copies of like elements' compounds, so a missing competing phase is likelier than usual.", "In our tests on oxides, the gap in r²SCAN with a U missed measured ones by 0.5 eV on average, and was about as often too wide as too narrow.", "With spin–orbit coupling a gap in r²SCAN+U is usually too narrow, so it needn't be nearer the real one than the gap without.", "r²SCAN+U can choose the wrong magnetic order, or give one to a crystal that really has none."], "caution": "Some of these results are doubtful; see the notes after them.", "values": {"refractive_index_at_long_wavelengths": 2.2, "electronic_permittivity": 4.85, "refractive_index_at_589_nm": 2.29, "abbe_number": 16, "onset_of_direct_absorption_at_1_per_μm_eV": 3.25, "onset_above_band_gap_eV": 0.04, "onset_of_direct_absorption_at_10_per_μm_eV": 3.54, "direct_absorption_at_589_nm_per_μm": 0, "efficiency_of_an_ideal_solar_cell_0.5_μm_thick_by_direct_absorption_percent": 2.6}, "structure": {"cell": {"a": 8.226}, "sites": [["Ra", "8c", 0.25, 0.25, 0.25], ["Fe", "4a", 0, 0, 0], ["Ta", "4b", 0.5, 0.5, 0.5], ["O", "24e", 0.2552, 0, 0]], "relaxed_in": "r²SCAN+U (U = 2.5 eV on Fe)", "starting_structure": "a guess, made by putting other elements into another crystal's structure, with its cell estimated from like compounds, by learned potentials and a fit to DFT's volumes"}, "ground_state": {"method": "r²SCAN+U", "program": "dft", "energy_above_hull_meV_per_atom": 0, "magnetic_order": "antiferromagnetic"}, "notes_on_the_results": {"notes": ["Every transition is moved up by 0.90 eV, which makes the least direct gap 3.22 eV, as in HSE06. That is also its band gap, to within 0.02 eV.", "The transition across r²SCAN+U's least direct gap is weak: its Kane energy 2|p|²/m is 0.26 eV, as a mean over polarisations. That is summed over the 2 transitions within about 0.03 eV of the lowest. The first transition at that point whose mean Kane energy is 1 eV or more lies 0.99 eV higher.", "Some polarisation reaches 1 per μm at 3.24 eV, and at 3.33 eV all of them do, a spread of 0.09 eV.", "Up to 10 eV, the mean ε₂, smoothed by 0.1 eV, has peaks of 5.9 at 4.5 eV and 7.5 at 6.8 eV.", "The order of its spins splits polarisations that the given structure makes alike, so the spread of the onsets is unsure, and the birefringence may owe something to that order."]}, "run_times": {"this_property": ["HSE06 single point with band energies (20 atoms, 25 k-points, bands at 3 k-points, spin-polarised): 39 s on 32 vCPUs (Intel Xeon).", "r²SCAN+U single point with independent-particle optics, 2 runs (20 atoms, 256 k-points, spin-polarised): 22 s (1 k-point for the optics, 69 empty bands) and 23 min (100 empty bands, k·p interpolation between the k-points) on 16 vCPUs.", "Together these used 6.7 vCPU-hours."]}}